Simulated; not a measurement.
{"defect": "interstitial H", "place": "6.3 Å into the Al₀.₅Ga₀.₅N from interface 1, the Ga face, (0001), of GaN under Al₀.₅Ga₀.₅N", "stack": "Al₀.₅Ga₀.₅N on GaN(0001)", "series": ["interstitial H in a stack of Al₀.₅Ga₀.₅N on GaN(0001), by its depth at interface 2, the N face, (000-1), of GaN against Al₀.₅Ga₀.₅N"], "model": "The clean cell has 320 atoms and is 12.7 × 11.0 Å in the plane. It repeats 13 Å of GaN and 13 Å of Al₀.₅Ga₀.₅N, with no vacuum. The cell is a coherent (0001) superlattice of 13 Å of GaN and 13 Å of Al₀.₅Ga₀.₅N, with GaN's r²SCAN lattice constant in the plane (a = 3.184 Å). The Al₀.₅Ga₀.₅N is stretched by 1.3%. An alloy is ordered, so that each site's four neighbours have their sublattice's mean composition, and its band edges differ somewhat from a random one's. The stack has no carriers to screen its interfaces' polarisation charges, so each layer has a field, and there is no electron gas. It was built from the ideal lattices, and r²SCAN relaxed its atoms and its period.", "method": "Plane-wave PAW DFT in our DFT code, with waves that fade out about a cutoff of 510 eV and end at 561, the one k-point (¼, ¼, ¼) and 0.01 eV of Gaussian smearing. The meta-GGA r²SCAN and the screened hybrid HSE06 each relaxed all the atoms, at a fixed lattice. The learned potential PET-MAD, which knows no charge, relaxed 72 starts near this site and proposed 32 forms. Rough neutral single points, and then the relaxed states' orbitals, suggested which charges could be stable with the Fermi level between about -0.2 and 4.0 eV on HSE06's scale below. No charge past ±4 was tried, nor past ±2 in a cell that differs from the clean one only by an O atom or an added H. r²SCAN relaxed the likeliest forms, and some that were built by rule, with the charge +1, 0 or −1. In each charge that it held, it also relaxed any new form among the lowest two that another learned potential found from those forms and 32 or more distortions. That search had two rounds, whose starts and forms are counted together, repeats included. The second had more and other distortions, and handed up to twice as many forms to r²SCAN. HSE06 relaxed the lowest of them and further starts, with the charge +1, 0 or −1. Each charge's lowest state was then solved again, in every functional, with a free spin and a search for lower electronic states. A charge counts only if it stays at the defect. Its periodic images are removed by this study's own solution of Komsa and Pasquarello's model, with a Gaussian charge and a fitted dipole between layers of calculated permittivity, lined up at the far atoms. As a check, HSE06 relaxed each state again in a cell of twice the area, without that search. A layer's band edges are calculated apart, in the same functional on a k-mesh, and lined up by the potential at its inner atoms. They are the bulk material's, and lack a thin layer's confinement, though a monolayer's are those of the lone sheet. A crystal's have r²SCAN's shift from spin–orbit coupling, which nothing else has, and a glass's lie in the tails of its bands. No energy has vibrations or temperature.", "known_errors": "Against 10 measured levels of dangling bonds at Si and SiC under SiO₂, HSE06 was 0.58 eV off on average (28% of the gap). That failed our check, as it did no better between like cases than predicting no change. On Si its +1/0 levels were on average 0.31 eV too low (28%), and its 0/−1 levels 0.13 eV too high (12%). On SiC those of a C adatom over a second-layer C, which may not be the measured centre, were 2.01 eV too high (62%). Against 46 measured levels of main-group defects in bulk crystals, placed in the middle of such stacks' channels, HSE06 gave a value for 43, and was 0.13 eV off on average (7% of the gap). That missed our marks, but beat predicting no change between like cases. Against 24 measured levels of transition metals placed likewise, HSE06 was 0.18 eV off on average (13% of the gap). That passed our check. Against 7 measured valence offsets of heterojunctions, HSE06 was 0.12 eV off on average (23% of their size). That missed our marks, but beat predicting no change between like cases. HSE06's isotropic hyperfine couplings were a median of 22% from 9 measured ones. That missed our marks, but beat predicting no change between like cases. A 4×4 k-mesh moved r²SCAN's formation energies of seven defects by up to 0.03 eV (about 1%) in a stack on Si that is 12 Å wide, and a Si vacancy's by 0.18 eV (about 5%) in one of 11 Å. The search for forms had one round unless the method says two, and it can miss a lower one, above all in a glass. After one round, a harder search put some charge over 0.1 eV lower in r²SCAN in 18 of 70 random defects, by 0.55 eV on average (19% of those formation energies) and up to 1.3. After two, a third round did so in 8 of 50 others, by 0.47 eV on average (23% of those formation energies) and up to 1.0. A state with fewer than two unpaired electrons had our DFT code's light search for lower electronic states, and its standard one lowered none of 180 such states. In 139 defects, VASP's r²SCAN levels on the same structures differed by 0.02 eV on average (0.8% of the first layer's HSE06 gap).", "notes": ["In charge 0 the atoms ended in different forms in HSE06 and r²SCAN, so part of their difference is one of structure.", "In HSE06's charge 0 the H is no atom or hydride, but still a proton on an anion, and each electron beyond charge +1 lies on the stack's own atoms beside it.", "In charge +1 it lies 4.8 Å into the Al₀.₅Ga₀.₅N from interface 2, the N face, (000-1), of GaN against Al₀.₅Ga₀.₅N.", "In charge −1 it lies 5.4 Å into the Al₀.₅Ga₀.₅N from interface 2, the N face, (000-1), of GaN against Al₀.₅Ga₀.₅N.", "At a level outside the gap of GaN, one of the two charges would in time give its carrier to those bands. It stays at the defect here, since this thin cell's gap is wider or its own atoms hold it."], "conventions": "Edges, levels and orbitals count from each functional's own valence edge of GaN, where that layer comes nearest to the defect. A formation energy has the Fermi level there, and exchanges atoms with H₂ molecules. Atoms keep their numbers in the clean stack. The near atoms' places count from the defect's centre, with z across the layers. Each is at its periodic image nearest that, so a bond may cross the cell's edge. An IAO charge is an atom's charge in our DFT code's intrinsic atomic orbitals. A distortion includes any shift of whole layers against each other, which so small a cell can exaggerate.", "band_edges_eV": {"HSE06": {"GaN": {"valence": 0.0, "conduction": 3.21}, "Al₀.₅Ga₀.₅N": {"valence": -0.23, "conduction": 3.92}}, "HISS": {"GaN": {"valence": 0.0, "conduction": 4.06}, "Al₀.₅Ga₀.₅N": {"valence": -0.26, "conduction": 4.8}}, "TASK": {"GaN": {"valence": 0.0, "conduction": 3.11}, "Al₀.₅Ga₀.₅N": {"valence": -0.23, "conduction": 3.94}}, "r²SCAN": {"GaN": {"valence": 0.0, "conduction": 2.36}, "Al₀.₅Ga₀.₅N": {"valence": -0.22, "conduction": 3.13}}, "G₀W₀ from HSE06, in the bulk crystal, on HSE06's scale, with no like correction to the defect's levels": {"known_error": "G₀W₀'s edges aren't shown to be better than the hybrids'. It has no vertex terms or vibrations, its gap of Si is 1.41 eV, or 26% over the 1.12 measured at room temperature, and a start from r²SCAN made seven crystals' gaps 6 to 15% narrower.", "GaN": {"valence": -0.8, "conduction": 3.11}, "Al₀.₅Ga₀.₅N": {"valence": -1.09, "conduction": 3.9}}}, "lowest held charges as the Fermi level rises through the gap of GaN": {"HSE06": ["+1", "−1"], "HISS": ["+1", "−1"], "TASK": ["+1", "−1"], "r²SCAN": ["+1", "−1"]}, "charge_transition_levels": [{"charges": "+1/0", "eV": {"HSE06": 3.78, "HISS": 4.26, "TASK": 3.58, "r²SCAN": 3.1}, "against GaN": {"over the conduction edge": ["HSE06", "HISS", "TASK", "r²SCAN"]}, "in_HSE06": {"both_charges_can_be_the_lowest": false, "mass_weighted_distortion_angstrom_root_u": 8.9, "note": "The two charges differ in their bonds, so the distortion and any relaxation energy include that rebonding, which may have a barrier.", "from the edges of GaN, eV": {"over_valence": 3.78, "under_conduction": -0.56}, "from the edges of Al₀.₅Ga₀.₅N, eV": {"over_valence": 4.0, "under_conduction": 0.15}, "at the fixed atoms of charge 0": {"vertical_level_eV": 2.48, "relaxation_energy_eV": 1.3}, "eV in a cell of twice the area": 3.73}}, {"charges": "+1/−1", "eV": {"HSE06": 2.88, "HISS": 3.37, "TASK": 2.47, "r²SCAN": 2.28}, "against GaN": {"in the gap": ["HSE06", "HISS", "TASK", "r²SCAN"]}, "in_HSE06": {"both_charges_can_be_the_lowest": true, "mass_weighted_distortion_angstrom_root_u": 7.6, "note": "The two charges differ in their bonds, so the distortion and any relaxation energy include that rebonding, which may have a barrier.", "from the edges of GaN, eV": {"over_valence": 2.88, "under_conduction": 0.33}, "from the edges of Al₀.₅Ga₀.₅N, eV": {"over_valence": 3.11, "under_conduction": 1.04}, "eV in a cell of twice the area": 2.87}}, {"charges": "0/−1", "eV": {"HSE06": 1.99, "HISS": 2.49, "TASK": 1.35, "r²SCAN": 1.46}, "against GaN": {"in the gap": ["HSE06", "HISS", "TASK", "r²SCAN"]}, "in_HSE06": {"both_charges_can_be_the_lowest": false, "mass_weighted_distortion_angstrom_root_u": 5.4, "note": "The two charges differ in their bonds, so the distortion and any relaxation energy include that rebonding, which may have a barrier.", "from the edges of GaN, eV": {"over_valence": 1.99, "under_conduction": 1.22}, "from the edges of Al₀.₅Ga₀.₅N, eV": {"over_valence": 2.22, "under_conduction": 1.93}, "at the fixed atoms of charge −1": {"vertical_level_eV": 0.97, "relaxation_energy_eV": 1.03}, "eV in a cell of twice the area": 2.02}}], "U = E(q+1) + E(q−1) − 2E(q), in eV, by q": {"0": {"HSE06": -1.78, "HISS": -1.77, "TASK": -2.23, "r²SCAN": -1.64}}, "charge_states": [{"charge": "+1", "formation_energy_eV": {"HSE06": -0.8, "HISS": -1.27, "r²SCAN": -0.19}, "in_HSE06": {"net_spin_moment_mu_B": 0, "atoms": [{"atom": "H321", "bonds_angstrom": {"N270": 1.006, "Ga254": 1.937}, "bond_angles_degrees": [179.3], "iao_charge": 0.24}, {"atom": "Ga254", "bonds_angstrom": {"N226": 1.898, "N231": 1.898, "N233": 1.904, "H321": 1.937, "N206": 2.25}, "iao_charge": 0.84, "iao_charge_in_the_clean_stack": 0.84}, {"atom": "N270", "bonds_angstrom": {"H321": 1.006, "Al279": 1.926, "Al274": 1.927, "Ga281": 1.984}, "bond_angles_degrees": [101.5, 102.5, 102.6, 115.1, 115.1, 116.9], "iao_charge": -0.89, "iao_charge_in_the_clean_stack": -0.96}], "new_bonds_angstrom": {"N206–Ga254": 2.25, "Ga254–H321": 1.94, "N270–H321": 1.01}, "broken_bonds_angstrom": {"Ga254–N270": 2.94}, "largest_move_of_a_host_atom_angstrom": {"within 5 Å": 0.76, "beyond": 0.04}, "included_correction_for_periodic_images_eV": 0.08, "near_atoms_angstrom": {"N240": [-0.43, -0.24, -0.21], "Ga251": [1.19, 0.7, 0.36], "Al245": [-0.41, -2.06, 0.36], "Al244": [-2.0, 0.69, 0.36], "Ga224": [-0.42, -0.22, -2.18], "N267": [1.23, 0.71, 2.32], "N231": [2.82, -0.16, -0.34], "N227": [1.23, 2.55, -0.28], "Ga288": [-0.41, -0.23, 2.9], "N261": [-0.43, -2.08, 2.25], "N203": [1.2, 0.73, -2.76], "N260": [-2.02, 0.67, 2.25], "N233": [1.14, -3.01, -0.27], "N236": [-2.02, 2.51, -0.21], "Ga254": [2.78, -2.06, -0.39], "Ga255": [-0.39, 3.46, 0.36], "H321": [2.81, -2.04, 1.54], "Al279": [2.79, -0.16, 2.96], "N270": [2.82, -2.04, 2.55], "N206": [2.81, -2.04, -2.64], "Ga281": [1.13, -3.01, 2.96], "N226": [4.44, -2.98, -0.34], "Al274": [4.43, -3.0, 2.96]}}, "change of HSE06's formation energy in a cell of twice the area, eV": 0.02, "higher_forms_without_the_electronic_search": {"HSE06": [{"eV_higher": 0.18, "net_spin_moment_mu_B": 0, "new_bonds_angstrom": {"N270–H321": 1.01, "Ga281–H321": 1.89}, "broken_bonds_angstrom": {"N270–Ga281": 2.75}}], "r²SCAN": [{"eV_higher": 0.17, "net_spin_moment_mu_B": 0, "new_bonds_angstrom": {"N270–H321": 1.02, "Ga281–H321": 1.87}, "broken_bonds_angstrom": {"N270–Ga281": 2.76}}, {"eV_higher": 0.2, "net_spin_moment_mu_B": 0, "new_bonds_angstrom": {"N197–Al245": 2.14, "N261–H321": 1.01}, "broken_bonds_angstrom": {"Al245–N261": 3.0}}]}}, {"charge": "0", "formation_energy_eV": {"HSE06": 2.97, "HISS": 2.98, "r²SCAN": 2.91}, "in_HSE06": {"net_spin_moment_mu_B": 1, "atoms": [{"atom": "H321", "bonds_angstrom": {"N240": 1.063, "Ga251": 1.787}, "bond_angles_degrees": [175.0], "iao_charge": 0.19}, {"atom": "Ga251", "bonds_angstrom": {"H321": 1.787, "N231": 1.946, "N227": 1.946, "N267": 1.959}, "bond_angles_degrees": [99.8, 103.8, 105.3, 114.8, 114.9, 115.6], "iao_charge": 0.56, "iao_charge_in_the_clean_stack": 0.84}, {"atom": "N240", "bonds_angstrom": {"H321": 1.063, "Al245": 1.873, "Al244": 1.875, "Ga224": 1.932}, "bond_angles_degrees": [96.4, 97.0, 97.9, 116.0, 116.5, 123.0], "iao_charge": -0.94, "iao_charge_in_the_clean_stack": -0.96}], "new_bonds_angstrom": {"N240–H321": 1.06, "Ga251–H321": 1.79}, "broken_bonds_angstrom": {"N240–Ga251": 2.85}, "largest_move_of_a_host_atom_angstrom": {"within 5 Å": 0.53, "beyond": 0.06}, "hirshfeld_spins": {"Ga251": 0.32, "N240": 0.18, "H321": 0.08, "N267": 0.07}, "hyperfine_couplings_MHz": [{"atom": "Ga251", "isotope": "Ga-69", "isotropic": 2144.6, "principal_values": [2032.8, 2033.7, 2367.4]}, {"atom": "H321", "isotope": "H-1", "isotropic": -53.8, "principal_values": [-98.4, -97.6, 34.6]}, {"atom": "N240", "isotope": "N-14", "isotropic": 64.4, "principal_values": [53.3, 53.5, 86.3]}, {"atom": "N267", "isotope": "N-14", "isotropic": 30.1, "principal_values": [26.1, 26.4, 37.8]}], "localised_orbitals": [{"eV": 2.85, "spin": "up", "filling": 1.0, "share_on_the_near_atoms": 0.86, "largest_shares": {"H321": 0.24, "Ga251": 0.21, "N240": 0.15, "N267": 0.08}}], "included_correction_for_periodic_images_eV": 0.0, "near_atoms_angstrom": {"H321": [0.0, 0.0, 0.0], "N240": [-0.86, -0.5, -0.38], "Ga251": [1.48, 0.87, 0.49], "Al244": [-2.12, 0.68, 0.35], "Al245": [-0.49, -2.18, 0.35], "Ga224": [-0.48, -0.28, -2.26], "N267": [1.31, 0.76, 2.44], "Ga288": [-0.37, -0.21, 2.87], "N231": [2.92, -0.19, -0.27], "N227": [1.3, 2.66, -0.27], "N203": [1.18, 0.69, -2.7], "N261": [-0.43, -2.08, 2.24], "N260": [-2.01, 0.67, 2.24], "N233": [1.14, -2.99, -0.21], "N236": [-2.02, 2.49, -0.21], "Ga254": [2.78, -2.04, 0.38], "Ga255": [-0.37, 3.44, 0.37]}}, "change of HSE06's formation energy in a cell of twice the area, eV": -0.03}, {"charge": "−1", "formation_energy_eV": {"HSE06": 4.96, "HISS": 5.47, "r²SCAN": 4.37}, "in_HSE06": {"net_spin_moment_mu_B": 0, "atoms": [{"atom": "H321", "bonds_angstrom": {"Al245": 1.767, "Ga251": 1.837, "Ga254": 1.84}, "bond_angles_degrees": [108.6, 110.0, 110.0], "iao_charge": -0.28}], "new_bonds_angstrom": {"Al245–H321": 1.77, "Ga251–H321": 1.84, "Ga254–H321": 1.84}, "largest_move_of_a_host_atom_angstrom": {"within 5 Å": 0.17, "beyond": 0.03}, "localised_orbitals": [{"eV": 1.34, "spin": "both", "filling": 1.0, "share_on_the_near_atoms": 0.83, "largest_shares": {"H321": 0.36, "N233": 0.09, "N240": 0.09, "N231": 0.07}}], "included_correction_for_periodic_images_eV": 0.1, "near_atoms_angstrom": {"N240": [-0.51, -0.19, -0.27], "Ga251": [1.2, 0.58, 0.4], "H321": [1.18, -1.15, 1.01], "Al245": [-0.26, -1.98, 0.41], "Al244": [-2.01, 0.71, 0.36], "Ga224": [-0.42, -0.22, -2.18], "N267": [1.23, 0.76, 2.39], "N227": [1.23, 2.52, -0.26], "N231": [2.89, -0.17, -0.33], "Ga288": [-0.4, -0.23, 2.9], "N203": [1.23, 0.71, -2.75], "N260": [-2.02, 0.68, 2.26], "N261": [-0.47, -2.1, 2.32], "N236": [-2.04, 2.53, -0.2], "N233": [1.17, -3.1, -0.27], "Ga254": [2.69, -2.0, 0.4], "Ga255": [-0.38, 3.43, 0.37]}}, "change of HSE06's formation energy in a cell of twice the area, eV": 0.0, "higher_forms_without_the_electronic_search": {"r²SCAN": [{"eV_higher": 0.05, "net_spin_moment_mu_B": 0, "new_bonds_angstrom": {"Al279–H321": 1.76, "Ga281–H321": 1.83, "Ga288–H321": 1.83}}, {"eV_higher": 2.03, "net_spin_moment_mu_B": 0, "new_bonds_angstrom": {"N240–H321": 1.12, "Ga251–H321": 1.74}, "broken_bonds_angstrom": {"N240–Ga251": 2.85}}]}}], "agreement_of_the_functionals": {"formation_energies_of_one_sign": "3 of 3"}, "run_times": ["r²SCAN relaxation in our DFT code, 20 runs (320 to 321 atoms): 85 to 721 s each on 16 vCPUs (AMD EPYC, Intel Xeon).", "search of the defect's forms with the learned potential PET-MAD, 2 runs (321 atoms): 640 to 726 s each on 16 vCPUs (AMD EPYC).", "r²SCAN single point with a search for lower states in our DFT code, 4 runs (320 to 321 atoms): 108 to 243 s each on 32 vCPUs (AMD EPYC, Intel Xeon).", "r²SCAN rough single points on the proposed forms in our DFT code, 6 runs (321 atoms): 191 to 548 s each on 16 vCPUs (Intel Xeon).", "r²SCAN relaxation in our DFT code, 8 runs (321 atoms): 113 to 443 s each on 32 vCPUs (AMD EPYC, AMD EPYC 9755).", "relaxations with a learned potential, and not DFT, 6 runs (321 atoms): 8 to 14 s each on one shared H100.", "HSE06 relaxation in our DFT code, 7 runs (320 to 321 atoms): 242 to 995 s each on 32 vCPUs (AMD EPYC, Intel Xeon).", "HSE06 single point with a search for lower states in our DFT code (320 atoms): 49 s on one H200.", "HSE06 single point with a search for lower states in our DFT code, 5 runs (321 atoms): 48 to 90 s each on one H100.", "HISS single point with a search for lower states in our DFT code, 3 runs (321 atoms): 62 to 99 s each on one H100.", "HISS single point with a search for lower states in our DFT code (320 atoms): 75 s on one H200.", "TASK single point with a search for lower states in our DFT code, 3 runs (321 atoms): 17 to 20 s each on one H100.", "TASK single point with a search for lower states in our DFT code (320 atoms): 121 s on 32 vCPUs (AMD EPYC).", "r²SCAN relaxation in our DFT code (320 atoms): 13 s on one H100.", "HSE06 relaxation in our DFT code (640 atoms): 41 s on one H200.", "HSE06 relaxation in our DFT code, 3 runs (641 atoms): 46 to 100 s each on one H100."]}